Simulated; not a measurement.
{"formula": "CaYSb", "space_group": "I4/mmm", "property": "relaxed structure and formation energy", "method": {"name": "r²SCAN+rVV10", "program": "dft", "known_error": "On compounds with a large volume per atom in our tests, it missed measured formation enthalpies by 0.06 eV per atom and volumes by 1.7% on average. Its competing phases and elements may have used any of our builds. Put on one zero, their energies agreed within 0.13 meV per atom in nine of ten, but about one magnetic run in fifty ended in another state."}, "notes": ["A learned potential took the relaxation's first steps, and DFT finished it. No distortion of lower symmetry was looked for, except any that an order of spins or orbitals brings, so the crystal may be unstable against one.", "The values with spin–orbit coupling rest on a further run, with no atom moved and the spins started along c. All the others leave it out.", "The hull is built from a list of measured and predicted phases of these elements, in the same method. Most of those were relaxed by a learned potential and then loosely by DFT, which in a few left the potential's cell as it was.", "In our tests the cohesive energies of 22 transition metals missed by 0.4 eV per atom on average, and a compound carries its elements' errors in proportion.", "The states at the Fermi level are averaged over about 0.1 eV.", "The formation energy is relative to fcc Ca, hcp Y (ferromagnetic in r²SCAN+rVV10, unlike the real metal; the moments lower that metal by about 40 meV per Y atom) and rhombohedral Sb.", "Our list of phases has no other structure of this formula, so none was compared."], "caution": "Some of these results are doubtful; see the notes after them.", "structure": {"cell": {"a": 4.513, "c": 16.877}, "sites": [["Ca", "4c", 0, 0.5, 0], ["Y", "4e", 0, 0, 0.1804], ["Sb", "4e", 0, 0, 0.3624]], "relaxed_in": "r²SCAN+rVV10", "before_relaxation": {"source": "a calculated one from the Alexandria database", "space_group": "I4/mmm", "cell": {"a": 4.554, "c": 16.919}, "sites": [["Ca", "4c", 0, 0.5, 0], ["Y", "4e", 0, 0, 0.1794], ["Sb", "4e", 0, 0, 0.3616]]}}, "values": {"formation_energy_eV_per_atom": -0.957, "energy_above_hull_meV_per_atom": 78, "cohesive_energy_eV_per_atom": 4.07, "band_gap_eV": 0.0, "states_at_fermi_level_per_eV_per_atom": 0.54, "unenhanced_sommerfeld_coefficient_mJ_per_K2_per_mol_of_atoms": 1.28, "density_g_per_cm3": 4.85, "volume_Å3_per_atom": 28.65, "magnetic_order": "ferromagnetic", "kind_of_order_is_decided_in_this_method": false, "net_moment_μB_per_formula_unit": 0.62, "formation_energy_with_spin_orbit_eV_per_atom": -0.956, "band_gap_with_spin_orbit_eV": 0.0, "states_at_fermi_level_with_spin_orbit_per_eV_per_atom": 0.55, "dimensions_of_bonding": 3, "is_polar": false, "nearest_neighbours_Å": {"Y–Sb": 3.07, "Ca–Ca": 3.19}, "neighbours": {"Ca": "4 Ca at 3.19 Å, 4 Sb at 3.24 Å and 4 Y at 3.79 Å [distorted cuboctahedron]", "Y": "5 Sb (1 at 3.07 and 4 at 3.27 Å), 4 Ca at 3.79 Å and 4 Y at 3.96 Å", "Sb": "5 Y (1 at 3.07 and 4 at 3.27 Å) and 4 Ca at 3.24 Å"}, "lowest_mixture_of_other_formulas": [{"formula": "Ca5Sb3", "space_group": "Pnma", "share_of_atoms": 0.533, "formation_energy_eV_per_atom": -1.196, "structure_is_from": "the Materials Project"}, {"formula": "Y5Sb3", "space_group": "P6_3/mcm", "share_of_atoms": 0.356, "formation_energy_eV_per_atom": -1.117, "structure_is_from": "the Materials Project"}, {"formula": "Y", "share_of_atoms": 0.111}], "energy_above_that_mixture_meV_per_atom": 78}, "notes_on_the_results": {"notes": ["A rougher run with slight opposed spins ended close enough in energy to parallel spins that those may not be the lowest, so the kind of order isn't decided.", "DFT often gives a metal weak moments that the real one lacks, so this one's may not be real."]}, "run_times": {"relaxation_and_ground_state": ["The learned potential PET-MAD, first guess at the structure, which DFT may not use (6 atoms): 13 s on 4 vCPUs (Intel Xeon).", "r²SCAN+rVV10 single point, 7 runs (6 atoms): from 6 s (243 k-points, light settings) to 53 s (243 k-points, spin-polarised, light settings) on 4 vCPUs, summing to 2.1 min.", "r²SCAN+rVV10 single point, 7 runs (12 atoms, 144 k-points, spin-polarised, light settings): 7 to 22 s each on 16 vCPUs, summing to 86 s.", "r²SCAN+rVV10 relaxation (6 atoms, 243 k-points, spin-polarised, 6 steps): 7 s on 16 vCPUs (AMD EPYC).", "r²SCAN+rVV10 single point with band energies (6 atoms, 512 k-points, bands at 157 k-points, spin-polarised): 17 s on 16 vCPUs (Intel Xeon).", "r²SCAN+rVV10 single point with density of states (6 atoms, 147 k-points, 1,176-point k-mesh for the density of states, spin-polarised): 12 s on 16 vCPUs (Intel Xeon).", "r²SCAN+rVV10+SOC single point with density of states (6 atoms, 147 k-points, 1,176-point k-mesh for the density of states): 30 s on 16 vCPUs (Intel Xeon).", "Together these used 50 vCPU-minutes."]}}